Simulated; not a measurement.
{"material": "Si₀.₀₃₁₂₅Ge₀.₉₆₈₇₅/Si₀.₄₃₇₅Ge₀.₄₆₈₇₅Sn₀.₀₉₃₇₅ on Ge(110)", "family": "junctions of silicon, germanium and tin", "design": {"substrate": "Ge", "face": "110", "first": "Si0.03125Ge0.96875", "second": "Si0.4375Ge0.46875Sn0.09375"}, "junction": "Si₀.₀₃₁₂₅Ge₀.₉₆₈₇₅/Si₀.₄₃₇₅Ge₀.₄₆₈₇₅Sn₀.₀₉₃₇₅ on Ge(110)", "substrate": "Ge", "face": "110", "method": "VASP. Each layer is strained to the substrate's lattice and relaxed in r²SCAN+rVV10. Its band edges are HSE06's, plus the shift that spin–orbit coupling gives the valence edge in r²SCAN. A superlattice of the two, relaxed in r²SCAN, lines them up. An alloy's conduction edge is the centre of its lowest unfolded valley. Its valence edge comes from the centre of its cell's three top levels, split again by the standard three-band formula, with its parents' calculated splitting under this strain and the cell's own strength of spin–orbit coupling.", "check_against_measurements": {"summary": "Against 19 measured junctions on (001), the barrier for holes missed by 0.10 eV on average, which passed narrowly. Most were measured by only one laboratory each, 17 have pure silicon as one side, and only three differ in tin, by up to 10%. The four barriers for electrons all join silicon to alloys with at most 35% germanium, so those in germanium-rich or tin alloys are unchecked, as are junctions of germanium with its tin alloys, the (110) face and the gaps.", "properties": {"barrier for holes": {"bar": "met", "least_change_taken_as_resolved": "0.2 eV"}, "barrier for electrons": {"bar": "missed, with only four measured junctions against the six needed, though those were 0.05 eV off on average", "least_change_taken_as_resolved": "0.2 eV"}}}, "limits": "The atoms are at rest and the interfaces abrupt. Each layer is taken as coherent and uniform, whether or not it could be grown so. This method's gaps are mostly too small, by up to about 0.3 eV in cubic III–V compounds, 0.5 in cubic II–VI ones and 0.9 in ZnO, so it can close a narrow gap that is really open. Against the centre of the top levels in cells of 256 atoms, in r²SCAN without spin–orbit coupling, an alloy's valence edge was mostly within 0.04 eV, but up to 0.12 too low in alloys of very unlike anions, whose highest, partly localised level lay up to 0.18 above it. The small cell also mixes the valleys, so the conduction edge can lie 0.3 eV above the cell's lowest level, and is then uncertain by about 0.1.", "definition": "A barrier is the step in energy that a carrier meets in passing from the first layer into the second, as the mean of the superlattice's two interfaces. For electrons it is the second layer's conduction edge less the first's, and for holes the first layer's valence edge less the second's.", "barriers_eV": {"HSE06": {"electrons": -0.068, "holes": 0.196}, "HSE06 with spin–orbit coupling": {"electrons": -0.068, "holes": 0.212}}, "alignment_as_calculated": "of type II, with electrons in the second layer and holes in the first, whose edges lie 0.66 eV apart, though its smaller barrier is near enough to zero for the method's error to change the type", "first_layer": {"material": "Si0.03125Ge0.96875", "cell": "one special quasirandom structure of 32 atoms", "unstrained_a_by_Vegards_law_A": 5.643, "mean_strain_in_plane_percent": 0.12, "strain_along_growth_axis_percent": -0.03, "mean_tensile_stress_in_plane_GPa": 0.3, "mean_bond_lengths_A": {"Ge–Ge": 2.448, "Si–Ge": 2.41}, "band_gap_eV": {"HSE06": 0.812, "HSE06 with spin–orbit coupling": 0.724}, "HSE06_valleys_above_conduction_edge_eV": {"L": [0.0, 0.0, 0.02, 0.02], "Γ": [0.15], "Δ": [0.22, 0.22, 0.22], "X": [0.4, 0.4, 0.39]}, "splitting_of_top_two_valence_bands_from_its_parents_under_this_strain_eV": 0.01, "small_cells_own_highest_level_above_the_valence_edge_eV": -0.0, "structure_before_relaxing": {"cell_A": [[7.99, 0.0, 0.0], [0.0, 11.3, 0.0], [0.0, 0.0, 7.974]], "symbols": ["Si", "Ge", "Ge", "Ge", "Ge", "Ge", "Ge", "Ge", "Ge", "Ge", "Ge", "Ge", "Ge", "Ge", "Ge", "Ge", "Ge", "Ge", "Ge", "Ge", "Ge", "Ge", "Ge", "Ge", "Ge", "Ge", "Ge", "Ge", "Ge", "Ge", "Ge", "Ge"], "positions_A": [[0.0, 0.0, 0.997], [0.0, 1.412, 2.99], [1.998, 2.825, 2.99], [1.998, 4.238, 0.997], [0.0, 0.0, 4.984], [0.0, 1.412, 6.978], [1.998, 2.825, 6.978], [1.998, 4.238, 4.984], [0.0, 5.65, 0.997], [0.0, 7.062, 2.99], [1.998, 8.475, 2.99], [1.998, 9.888, 0.997], [0.0, 5.65, 4.984], [0.0, 7.062, 6.978], [1.998, 8.475, 6.978], [1.998, 9.888, 4.984], [3.995, 0.0, 0.997], [3.995, 1.412, 2.99], [5.993, 2.825, 2.99], [5.993, 4.238, 0.997], [3.995, 0.0, 4.984], [3.995, 1.412, 6.978], [5.993, 2.825, 6.978], [5.993, 4.238, 4.984], [3.995, 5.65, 0.997], [3.995, 7.062, 2.99], [5.993, 8.475, 2.99], [5.993, 9.888, 0.997], [3.995, 5.65, 4.984], [3.995, 7.062, 6.978], [5.993, 8.475, 6.978], [5.993, 9.888, 4.984]]}, "structure_after_relaxing": {"cell_A": [[7.99, 0.0, 0.0], [0.0, 11.3, 0.0], [0.0, 0.0, 7.978]], "symbols": ["Si", "Ge", "Ge", "Ge", "Ge", "Ge", "Ge", "Ge", "Ge", "Ge", "Ge", "Ge", "Ge", "Ge", "Ge", "Ge", "Ge", "Ge", "Ge", "Ge", "Ge", "Ge", "Ge", "Ge", "Ge", "Ge", "Ge", "Ge", "Ge", "Ge", "Ge", "Ge"], "positions_A": [[-0.0, -0.001, 0.997], [0.0, 1.39, 2.965], [1.993, 2.818, 2.988], [1.998, 4.238, 0.997], [0.0, -0.001, 4.986], [-0.0, 1.39, 7.008], [1.993, 2.818, 6.985], [1.993, 4.231, 4.986], [0.0, 5.649, 0.997], [0.0, 7.063, 2.992], [1.993, 8.481, 2.988], [1.971, 9.91, 0.997], [0.0, 5.649, 4.986], [0.0, 7.063, 6.981], [1.993, 8.481, 6.985], [1.997, 9.888, 4.986], [3.995, -0.0, 0.997], [3.995, 1.414, 2.991], [5.997, 2.818, 2.988], [5.993, 4.238, 0.997], [3.995, -0.0, 4.986], [3.995, 1.414, 6.981], [5.997, 2.818, 6.985], [5.998, 4.231, 4.986], [3.995, 5.65, 0.997], [3.995, 7.07, 2.987], [5.997, 8.481, 2.988], [6.02, 9.91, 0.997], [3.995, 5.649, 4.986], [3.995, 7.07, 6.985], [5.997, 8.481, 6.985], [5.993, 9.888, 4.986]]}}, "second_layer": {"material": "Si0.4375Ge0.46875Sn0.09375", "cell": "one special quasirandom structure of 32 atoms", "unstrained_a_by_Vegards_law_A": 5.637, "mean_strain_in_plane_percent": 0.23, "strain_along_growth_axis_percent": -0.26, "mean_tensile_stress_in_plane_GPa": 0.6, "mean_bond_lengths_A": {"Ge–Ge": 2.449, "Ge–Sn": 2.582, "Si–Ge": 2.419, "Si–Si": 2.367, "Si–Sn": 2.556}, "band_gap_eV": {"HSE06": 0.94, "HSE06 with spin–orbit coupling": 0.868}, "HSE06_valleys_above_conduction_edge_eV": {"Δ": [0.05, 0.05, 0.0], "X": [0.14, 0.13, 0.07], "L": [0.23, 0.22, 0.26, 0.26], "Γ": [0.93]}, "splitting_of_top_two_valence_bands_from_its_parents_under_this_strain_eV": 0.019, "small_cells_own_highest_level_above_the_valence_edge_eV": 0.041, "structure_before_relaxing": {"cell_A": [[7.99, 0.0, 0.0], [0.0, 11.3, 0.0], [0.0, 0.0, 7.961]], "symbols": ["Si", "Ge", "Si", "Ge", "Si", "Ge", "Si", "Si", "Ge", "Ge", "Ge", "Si", "Sn", "Ge", "Si", "Sn", "Ge", "Si", "Ge", "Ge", "Si", "Si", "Si", "Ge", "Ge", "Si", "Sn", "Ge", "Ge", "Si", "Ge", "Si"], "positions_A": [[0.0, 0.0, 0.995], [0.0, 1.412, 2.985], [1.998, 2.825, 2.985], [1.998, 4.238, 0.995], [0.0, 0.0, 4.976], [0.0, 1.412, 6.966], [1.998, 2.825, 6.966], [1.998, 4.238, 4.976], [0.0, 5.65, 0.995], [0.0, 7.062, 2.985], [1.998, 8.475, 2.985], [1.998, 9.888, 0.995], [0.0, 5.65, 4.976], [0.0, 7.062, 6.966], [1.998, 8.475, 6.966], [1.998, 9.888, 4.976], [3.995, 0.0, 0.995], [3.995, 1.412, 2.985], [5.993, 2.825, 2.985], [5.993, 4.238, 0.995], [3.995, 0.0, 4.976], [3.995, 1.412, 6.966], [5.993, 2.825, 6.966], [5.993, 4.238, 4.976], [3.995, 5.65, 0.995], [3.995, 7.062, 2.985], [5.993, 8.475, 2.985], [5.993, 9.888, 0.995], [3.995, 5.65, 4.976], [3.995, 7.062, 6.966], [5.993, 8.475, 6.966], [5.993, 9.888, 4.976]]}, "structure_after_relaxing": {"cell_A": [[7.99, 0.0, 0.0], [0.0, 11.3, 0.0], [0.0, 0.0, 7.951]], "symbols": ["Si", "Ge", "Si", "Ge", "Si", "Ge", "Si", "Si", "Ge", "Ge", "Ge", "Si", "Sn", "Ge", "Si", "Sn", "Ge", "Si", "Ge", "Ge", "Si", "Si", "Si", "Ge", "Ge", "Si", "Sn", "Ge", "Ge", "Si", "Ge", "Si"], "positions_A": [[0.05, 0.005, 0.97], [0.019, 1.401, 2.974], [2.042, 2.778, 3.0], [2.017, 4.159, 0.975], [-0.089, 0.076, 4.996], [0.007, 1.453, 6.968], [2.044, 2.781, 6.938], [2.097, 4.087, 4.984], [0.004, 5.587, 0.959], [0.077, 7.038, 2.879], [2.045, 8.437, 2.851], [2.007, 9.91, 0.961], [0.049, 5.587, 4.993], [0.014, 7.153, 7.047], [2.036, 8.444, 7.082], [2.013, 9.91, 4.992], [3.947, 0.058, 0.975], [3.981, 1.407, 2.982], [5.952, 2.787, 2.948], [5.975, 4.212, 0.958], [4.083, 0.133, 4.993], [3.994, 1.451, 6.962], [5.951, 2.787, 6.983], [5.891, 4.147, 4.999], [3.99, 5.638, 0.972], [3.918, 6.964, 2.969], [5.953, 8.513, 3.007], [5.994, 10.023, 0.919], [3.933, 5.634, 4.995], [3.97, 7.075, 6.977], [5.945, 8.531, 6.948], [5.976, 10.034, 5.062]]}}, "superlattice_before_relaxing": {"cell_A": [[7.99, 0.0, 0.0], [0.0, 11.3, 0.0], [0.0, 0.0, 31.858]], "symbols": ["Si", "Ge", "Ge", "Ge", "Ge", "Ge", "Ge", "Ge", "Ge", "Ge", "Ge", "Ge", "Ge", "Ge", "Ge", "Ge", "Ge", "Ge", "Ge", "Ge", "Ge", "Ge", "Ge", "Ge", "Ge", "Ge", "Ge", "Ge", "Ge", "Ge", "Ge", "Ge", "Si", "Ge", "Ge", "Ge", "Ge", "Ge", "Ge", "Ge", "Ge", "Ge", "Ge", "Ge", "Ge", "Ge", "Ge", "Ge", "Ge", "Ge", "Ge", "Ge", "Ge", "Ge", "Ge", "Ge", "Ge", "Ge", "Ge", "Ge", "Ge", "Ge", "Ge", "Ge", "Si", "Ge", "Si", "Ge", "Si", "Ge", "Si", "Si", "Ge", "Ge", "Ge", "Si", "Sn", "Ge", "Si", "Sn", "Ge", "Si", "Ge", "Ge", "Si", "Si", "Si", "Ge", "Ge", "Si", "Sn", "Ge", "Ge", "Si", "Ge", "Si", "Si", "Ge", "Si", "Ge", "Si", "Ge", "Si", "Si", "Ge", "Ge", "Ge", "Si", "Sn", "Ge", "Si", "Sn", "Ge", "Si", "Ge", "Ge", "Si", "Si", "Si", "Ge", "Ge", "Si", "Sn", "Ge", "Ge", "Si", "Ge", "Si"], "positions_A": [[7.99, 11.299, 0.997], [0.0, 1.39, 2.965], [1.993, 2.818, 2.988], [1.998, 4.238, 0.997], [0.0, 11.299, 4.986], [0.0, 1.39, 7.008], [1.993, 2.818, 6.985], [1.993, 4.231, 4.986], [0.0, 5.649, 0.997], [0.0, 7.063, 2.992], [1.993, 8.481, 2.988], [1.971, 9.91, 0.997], [0.0, 5.649, 4.986], [0.0, 7.063, 6.981], [1.993, 8.481, 6.985], [1.997, 9.888, 4.986], [3.995, 11.3, 0.997], [3.995, 1.414, 2.991], [5.997, 2.818, 2.988], [5.993, 4.238, 0.997], [3.995, 11.3, 4.986], [3.995, 1.414, 6.981], [5.997, 2.818, 6.985], [5.998, 4.231, 4.986], [3.995, 5.65, 0.997], [3.995, 7.07, 2.987], [5.997, 8.481, 2.988], [6.02, 9.91, 0.997], [3.995, 5.649, 4.986], [3.995, 7.07, 6.985], [5.997, 8.481, 6.985], [5.993, 9.888, 4.986], [7.99, 11.299, 8.975], [0.0, 1.39, 10.943], [1.993, 2.818, 10.966], [1.998, 4.238, 8.975], [0.0, 11.299, 12.964], [0.0, 1.39, 14.986], [1.993, 2.818, 14.963], [1.993, 4.231, 12.964], [0.0, 5.649, 8.975], [0.0, 7.063, 10.97], [1.993, 8.481, 10.966], [1.971, 9.91, 8.975], [0.0, 5.649, 12.964], [0.0, 7.063, 14.959], [1.993, 8.481, 14.963], [1.997, 9.888, 12.964], [3.995, 11.3, 8.975], [3.995, 1.414, 10.969], [5.997, 2.818, 10.966], [5.993, 4.238, 8.975], [3.995, 11.3, 12.964], [3.995, 1.414, 14.959], [5.997, 2.818, 14.963], [5.998, 4.231, 12.964], [3.995, 5.65, 8.975], [3.995, 7.07, 10.965], [5.997, 8.481, 10.966], [6.02, 9.91, 8.975], [3.995, 5.649, 12.964], [3.995, 7.07, 14.963], [5.997, 8.481, 14.963], [5.993, 9.888, 12.964], [0.05, 0.005, 16.926], [0.019, 1.401, 18.93], [2.042, 2.778, 18.956], [2.017, 4.159, 16.931], [7.901, 0.076, 20.952], [0.007, 1.453, 22.924], [2.044, 2.781, 22.894], [2.097, 4.087, 20.939], [0.004, 5.587, 16.915], [0.077, 7.038, 18.835], [2.045, 8.437, 18.807], [2.007, 9.91, 16.917], [0.049, 5.587, 20.949], [0.014, 7.153, 23.003], [2.036, 8.444, 23.038], [2.013, 9.91, 20.948], [3.947, 0.058, 16.931], [3.981, 1.407, 18.938], [5.952, 2.787, 18.904], [5.975, 4.212, 16.913], [4.083, 0.133, 20.949], [3.994, 1.451, 22.917], [5.951, 2.787, 22.939], [5.891, 4.147, 20.955], [3.99, 5.638, 16.928], [3.918, 6.964, 18.925], [5.953, 8.513, 18.963], [5.994, 10.023, 16.875], [3.933, 5.634, 20.951], [3.97, 7.075, 22.933], [5.945, 8.531, 22.904], [5.976, 10.034, 21.018], [0.05, 0.005, 24.877], [0.019, 1.401, 26.881], [2.042, 2.778, 26.907], [2.017, 4.159, 24.882], [7.901, 0.076, 28.903], [0.007, 1.453, 30.875], [2.044, 2.781, 30.845], [2.097, 4.087, 28.891], [0.004, 5.587, 24.866], [0.077, 7.038, 26.786], [2.045, 8.437, 26.759], [2.007, 9.91, 24.868], [0.049, 5.587, 28.9], [0.014, 7.153, 30.954], [2.036, 8.444, 30.989], [2.013, 9.91, 28.9], [3.947, 0.058, 24.882], [3.981, 1.407, 26.889], [5.952, 2.787, 26.856], [5.975, 4.212, 24.865], [4.083, 0.133, 28.9], [3.994, 1.451, 30.869], [5.951, 2.787, 30.891], [5.891, 4.147, 28.906], [3.99, 5.638, 24.879], [3.918, 6.964, 26.876], [5.953, 8.513, 26.914], [5.994, 10.023, 24.826], [3.933, 5.634, 28.902], [3.97, 7.075, 30.884], [5.945, 8.531, 30.855], [5.976, 10.034, 28.969]]}, "superlattice_after_relaxing": {"cell_A": [[7.99, 0.0, 0.0], [0.0, 11.3, 0.0], [0.0, 0.0, 31.858]], "symbols": ["Si", "Ge", "Ge", "Ge", "Ge", "Ge", "Ge", "Ge", "Ge", "Ge", "Ge", "Ge", "Ge", "Ge", "Ge", "Ge", "Ge", "Ge", "Ge", "Ge", "Ge", "Ge", "Ge", "Ge", "Ge", "Ge", "Ge", "Ge", "Ge", "Ge", "Ge", "Ge", "Si", "Ge", "Ge", "Ge", "Ge", "Ge", "Ge", "Ge", "Ge", "Ge", "Ge", "Ge", "Ge", "Ge", "Ge", "Ge", "Ge", "Ge", "Ge", "Ge", "Ge", "Ge", "Ge", "Ge", "Ge", "Ge", "Ge", "Ge", "Ge", "Ge", "Ge", "Ge", "Si", "Ge", "Si", "Ge", "Si", "Ge", "Si", "Si", "Ge", "Ge", "Ge", "Si", "Sn", "Ge", "Si", "Sn", "Ge", "Si", "Ge", "Ge", "Si", "Si", "Si", "Ge", "Ge", "Si", "Sn", "Ge", "Ge", "Si", "Ge", "Si", "Si", "Ge", "Si", "Ge", "Si", "Ge", "Si", "Si", "Ge", "Ge", "Ge", "Si", "Sn", "Ge", "Si", "Sn", "Ge", "Si", "Ge", "Ge", "Si", "Si", "Si", "Ge", "Ge", "Si", "Sn", "Ge", "Ge", "Si", "Ge", "Si"], "positions_A": [[7.992, 11.304, 0.959], [0.005, 1.391, 2.934], [1.99, 2.839, 2.945], [2.005, 4.234, 0.918], [0.001, 11.308, 4.968], [-0.0, 1.394, 6.996], [1.992, 2.823, 6.966], [1.989, 4.238, 4.962], [-0.013, 5.641, 1.01], [0.0, 7.056, 3.0], [1.991, 8.488, 2.991], [1.986, 9.913, 0.999], [-0.002, 5.655, 4.992], [-0.002, 7.07, 6.979], [1.993, 8.488, 6.982], [1.996, 9.892, 4.985], [3.993, 11.331, 0.964], [3.988, 1.429, 2.969], [5.998, 2.822, 2.965], [5.981, 4.225, 0.958], [3.992, 11.308, 4.966], [3.993, 1.418, 6.966], [5.996, 2.821, 6.971], [5.998, 4.233, 4.97], [4.004, 5.668, 0.945], [3.993, 7.072, 2.961], [5.997, 8.484, 2.983], [6.005, 9.931, 1.01], [3.995, 5.653, 4.966], [3.995, 7.074, 6.972], [5.996, 8.491, 6.974], [5.992, 9.895, 4.975], [7.991, 11.307, 8.968], [-0.0, 1.394, 10.941], [1.994, 2.825, 10.967], [1.998, 4.238, 8.964], [0.0, 11.297, 12.962], [0.022, 1.387, 14.99], [1.996, 2.826, 14.955], [1.992, 4.252, 12.965], [-0.0, 5.651, 8.964], [-0.002, 7.068, 10.949], [1.994, 8.481, 10.954], [1.97, 9.917, 8.97], [-0.002, 5.665, 12.944], [0.013, 7.058, 14.946], [1.995, 8.508, 14.968], [1.998, 9.886, 12.951], [3.994, 11.309, 8.967], [3.996, 1.417, 10.969], [5.998, 2.825, 10.963], [5.992, 4.239, 8.965], [3.998, 11.293, 12.962], [3.982, 1.422, 14.951], [6.002, 2.801, 14.964], [6.002, 4.233, 12.97], [3.995, 5.653, 8.967], [3.998, 7.072, 10.962], [5.997, 8.486, 10.94], [6.019, 9.921, 8.96], [4.0, 5.661, 12.977], [3.987, 7.073, 14.993], [6.001, 8.481, 14.946], [5.996, 9.876, 12.942], [0.051, 0.001, 16.964], [0.017, 1.396, 18.961], [2.045, 2.757, 18.998], [2.011, 4.159, 17.009], [7.899, 0.067, 20.972], [0.006, 1.447, 22.939], [2.043, 2.775, 22.914], [2.1, 4.08, 20.964], [0.018, 5.588, 16.902], [0.076, 7.047, 18.82], [2.048, 8.434, 18.798], [1.993, 9.914, 16.914], [0.053, 5.582, 20.936], [0.017, 7.144, 23.003], [2.036, 8.439, 23.04], [2.013, 9.905, 20.948], [3.951, 0.031, 16.962], [3.987, 1.391, 18.962], [5.952, 2.78, 18.93], [5.985, 4.219, 16.954], [4.085, 0.126, 20.97], [3.995, 1.447, 22.932], [5.952, 2.784, 22.954], [5.89, 4.146, 20.972], [3.982, 5.619, 16.98], [3.918, 6.964, 18.952], [5.951, 8.513, 18.964], [6.011, 10.004, 16.856], [3.93, 5.631, 20.972], [3.968, 7.072, 22.946], [5.946, 8.521, 22.913], [5.975, 10.027, 21.029], [0.049, -0.003, 24.886], [0.02, 1.395, 26.883], [2.043, 2.77, 26.906], [2.017, 4.157, 24.893], [7.9, 0.077, 28.906], [-0.013, 1.455, 30.872], [2.04, 2.775, 30.85], [2.1, 4.067, 28.889], [0.005, 5.587, 24.879], [0.079, 7.035, 26.808], [2.044, 8.44, 26.769], [2.006, 9.905, 24.872], [0.054, 5.571, 28.922], [0.004, 7.156, 30.968], [2.034, 8.42, 30.989], [2.012, 9.911, 28.917], [3.949, 0.049, 24.889], [3.98, 1.401, 26.89], [5.951, 2.779, 26.861], [5.975, 4.21, 24.876], [4.08, 0.138, 28.902], [4.005, 1.444, 30.874], [5.947, 2.8, 30.889], [5.886, 4.147, 28.903], [3.989, 5.636, 24.887], [3.914, 6.964, 26.879], [5.952, 8.508, 26.941], [5.996, 10.01, 24.841], [3.926, 5.626, 28.892], [3.976, 7.074, 30.858], [5.942, 8.529, 30.871], [5.972, 10.044, 28.992]]}, "run_times": ["r²SCAN+rVV10 relaxation of a strained layer in VASP, 2 runs (32 atoms): 2,182 to 2,300 s each on 16 vCPUs (AMD EPYC).", "r²SCAN and HSE06 levels of a strained layer in VASP, 2 runs (32 atoms): 1,809 to 3,986 s each on 16 vCPUs (AMD EPYC).", "r²SCAN levels of a strained layer, without and with spin–orbit coupling, in VASP, 2 runs (32 atoms): 684 to 894 s each on 16 vCPUs (AMD EPYC, Intel Xeon).", "r²SCAN relaxation of the superlattice in VASP (128 atoms): 1,227 s on 60 vCPUs (Intel Xeon)."]}